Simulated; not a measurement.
{"formula": "KInSbH", "space_group": "R3m", "property": "band gap", "method": {"name": "HSE06, without phonons or spin–orbit coupling, but for the values that name the coupling", "program": "dft", "known_error": "In our tests on 150 semiconductors to which it gave 1 to 4 eV, HSE06 missed the measured gap by 0.3 eV on average, and was up to about 1 eV too narrow in ionic ones."}, "notes": ["The change that spin–orbit coupling makes to the gap is from HSE06 made self-consistent with it.", "In our tests on 16 gaps under 4 eV, HSE06 with the coupling was 0.2 eV narrower than measured on average, and it can be 1 eV narrower in an ionic crystal.", "Coordinates of k are in the reciprocal axes of the conventional cell."], "values": {"band_gap_eV": 1.53, "gap_type": "indirect, but nearly direct", "valence_top_at": "Γ", "conduction_bottom_at": "zone-boundary point k = (0, 0, 1.5)", "least_direct_gap_eV": 1.54, "least_direct_gap_at": "zone-boundary point k = (0, 0, 1.5)", "band_gap_with_spin_orbit_eV": 1.28, "least_direct_gap_with_spin_orbit_eV": 1.3}, "structure": {"cell": {"a": 4.543, "c": 19.223}, "sites": [["K", "3a", 0, 0, 0], ["In", "3a", 0, 0, 0.4807], ["Sb", "3a", 0, 0, 0.2019], ["H", "3a", 0, 0, 0.386]], "relaxed_in": "r²SCAN+rVV10", "starting_structure": "a calculated one from the Alexandria database"}, "ground_state": {"method": "r²SCAN+rVV10", "program": "dft", "energy_above_hull_meV_per_atom": 24, "band_gap_eV": 1.25, "band_gap_with_spin_orbit_eV": 1.04, "magnetic_order": "none"}, "notes_on_the_results": {"notes": ["The remaining notes are on the crystal's structure and ground state.", "The crystal lies 24 meV per atom above another structure of this formula, one from our own calculations in space group P3m1."]}, "run_times": {"this_property": ["HSE06 single point with band energies (4 atoms, 196 k-points, bands at 1 k-point): 16 s on 16 vCPUs (Intel Xeon).", "HSE06 single point (4 atoms, 32 k-points): 6 s on 16 vCPUs (Intel Xeon).", "HSE06+SOC single point (4 atoms, 32 k-points): 25 s on 16 vCPUs (Intel Xeon).", "Together these used 13 vCPU-minutes."]}}